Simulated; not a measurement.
{"formula": "CdZnSe2", "space_group": "P3m1", "property": "point defect", "of": {"defect": "Se on Cd's site"}, "method": {"name": "r²SCAN+rVV10 supercell at one k-point, searched from several starting structures in PBEsol, corrected for its size, and set against HSE06's band edges", "program": "VASP 6.6.1, with our DFT code for the band edges and the permittivity, and pydefect 0.10.1 for the correction"}, "notes": ["Charges from +4 to −2 were calculated, in a supercell of 48 atoms whose images lie 10.7 Å apart. There, at one mean-value k-point, away from Γ, VASP relaxed 27 defect structures with PBEsol, and then, with r²SCAN+rVV10, the best at each charge that the defect held. A relaxation stops, often at its first step in the second functional, once it is predicted to gain under 4 meV more in the first or 8 meV in the second, and that gain is counted. One that runs out of steps may have up to 50 meV left. The size correction (after Kumagai and Oba) uses a static permittivity of 9.5 to 9.7 by axis.", "The remaining notes are on the crystal's structure and ground state.", "The gap in r²SCAN+rVV10 is typically 20 to 30% too narrow, by our tests."], "caution": "Some of these results are doubtful; see the notes after them.", "values": {"host_band_gap_eV": 1.76, "stable_charges": [2, 1, 0, -2], "further_charges_may_be_stable": true, "transition_levels": [{"charges": "+2/+1", "above_valence_band_eV": 0.21, "below_conduction_band_eV": 1.55}, {"charges": "+1/0", "above_valence_band_eV": 0.53, "below_conduction_band_eV": 1.23}, {"charges": "0/-2", "above_valence_band_eV": 1.35, "below_conduction_band_eV": 0.41}], "formation_energy_with_fermi_level_at_valence_band_top_eV": {"+2": 0.73, "+1": 0.94, "0": 1.47, "-1": 2.87, "-2": 4.17}, "formation_energy_with_fermi_level_in_mid_gap_eV": 1.47, "growth_for_these_energies": {"favours_the_defect": "most", "chemical_potentials_from_elements_at_0_K_eV": {"Se": 0.0, "Cd": -1.45}, "in_equilibrium_with": ["the phases into which the crystal would decompose, in its place", "elemental Se", "solid CdSe from the Materials Project"]}, "opposite_growth": {"chemical_potentials_from_elements_at_0_K_eV": {"Se": -1.45, "Cd": 0.0}, "in_equilibrium_with": ["the phases into which the crystal would decompose, in its place", "elemental Cd", "solid CdSe from the Materials Project"], "adds_to_formation_energy_eV": 2.91}, "unpaired_electrons": {"+2": 0, "+1": 1, "0": 0, "-2": 0}, "capture_of_a_carrier": {"charge_before": 1, "captures": "electron", "zero_phonon_line_eV": 1.22, "relaxation_energy_eV": 0.49, "mean_phonon_energy_meV": 21, "huang_rhys_factor": 23.2, "classical_barrier_to_nonradiative_capture_eV": 0.28, "emission_peak_if_radiative_eV": 0.74, "emission_width_at_300_K_eV": 0.38}}, "structure": {"cell": {"a": 4.13, "c": 6.857}, "sites": [["Cd", "1a", 0, 0, 0], ["Zn", "1b", "1/3", "2/3", 0.492], ["Se", "1a", 0, 0, 0.3836], ["Se", "1b", "1/3", "2/3", 0.8476]], "relaxed_in": "r²SCAN+rVV10", "starting_structure": "a calculated one from the Open Quantum Materials Database"}, "ground_state": {"method": "r²SCAN+rVV10", "program": "our DFT code", "energy_above_hull_meV_per_atom": 29, "magnetic_order": "none"}, "notes_on_the_results": {"notes": ["Aligned by the mean electrostatic potential, HSE06's valence-band top lies 0.29 eV below r²SCAN+rVV10's, and its conduction-band bottom 0.26 eV above r²SCAN+rVV10's, whose gap is 1.21 eV with the supercell's settings. Unless it is said below, a deep level stays put while those edges move, so its depth changes by that edge's shift.", "The level (0/−2) takes more than one electron at once, but there the charge −1 lies 0.05 eV higher, so near that a negative U isn't shown.", "At a charge of +2, it has 4 Se at 2.45 to 2.90 Å, where Cd had 4 Se at 2.60 to 2.63 Å. At a charge of +1, with one unpaired electron and 81% of the atoms' spin on two Se, it has 4 Se at 2.47 to 2.96 Å, where Cd had 4 Se at 2.60 to 2.63 Å, and lies 0.6 Å off the site. At a charge of 0, it has 3 Se at 2.50 to 2.67 Å, where Cd had 4 Se at 2.60 to 2.63 Å (of which 1 Se is now 3.29 Å away), and lies 0.9 Å off the site. At a charge of −2, it has 2 Se at 2.39 to 2.91 Å and 1 Zn at 2.41 Å, where Cd had 4 Se at 2.60 to 2.63 Å (of which 2 Se are now 3.52 to 3.56 Å away), and lies 1.7 Å off the site, and one Se atom has moved 0.9 Å away from the defect's site.", "These energies put the crystal 29 meV per atom above its competing phases of other formulas, which is within the functional's error, so it is taken as level with them, which narrows the chemical potentials' range or fixes them.", "At a charge of +1 the defect can capture an electron from the conduction-band bottom, which frees 1.22 eV. The atoms then move, by 4.5 amu^½ Å in mass-weighted distance, and give 0.49 eV to phonons, so the emission peaks at 0.74 eV. Of that relaxation, 0.09 eV is the correction for the cell's size, mostly for the ions' polarisation beyond it. The motion and its forces are only those within the cell. By the forces that set off that motion, the phonons' mean energy is 21 meV, and so the Huang–Rhys factor is 23. That makes the band 0.24 eV wide at half its height in the cold, and 0.38 eV at 300 K. The two states' parabolas cross 0.28 eV up, which is the classical barrier to capture without light. Any error in HSE06's gap passes into these energies. Stiff modes rule the phonons' mean energy, so the Huang–Rhys factor is a lower bound. In our tests in GaN, this method's emission peaks were 0.15 to 0.9 eV too low.", "That near the valence-band top, and at so high a charge, (+2/+1) may not lie in the gap at all, given the error of the correction for the cell's size.", "The level (+2/+1) lies inside r²SCAN's own valence band, and would leave the gap if it moved with that edge to HSE06's. Only the nearest neighbours are listed, so longer bonds may be left out.", "The remaining notes are on the crystal's structure and ground state.", "Another structure of this formula, one built by analogy in space group I-42d, lies 25 meV per atom below the crystal."], "on_the_method": {"known_error": "This sort of defect wasn't checked systematically, but donors' levels deeper than 0.1 eV were 0.4 eV from measured ones on average, and anion vacancies' 0.6 eV; formation energies were 0.5 eV off for Schottky and Frenkel pairs, nearly all in halides, and a like calculation of neutral oxygen vacancies was 0.8 eV off."}}, "run_times": {"this_property": ["Our DFT code, r²SCAN single point, 2 runs (4 atoms): 5 s (144 k-points) and 8 s (450 k-points) on 4 vCPUs (AMD EPYC).", "Our DFT code, r²SCAN single point with band energies, 2 runs (4 atoms, 144 k-points): 7 s (bands at 4 k-points) and 10 s (bands at 82 k-points) on 4 vCPUs (AMD EPYC).", "Our DFT code, HSE06 single point (4 atoms, 196 k-points): 22 s on 16 vCPUs (Intel Xeon).", "Our DFT code, r²SCAN single point with band energies (4 atoms, 240 k-points, bands at 4 k-points): 9 s on 4 vCPUs (Intel Xeon).", "Our DFT code, r²SCAN DFPT Γ-point phonons, permittivity and Born charges with their ground state (4 atoms, 288 k-points, 648-point k-mesh for the density and further k-points of its own for the field's response): 41 s on 16 vCPUs (Intel Xeon).", "pydefect, finite-size charge corrections, 26 runs: 2 to 3 s each on 4 vCPUs, summing to 58 s.", "Its runs, timed or not, include those on the perfect crystal, and any on an element, but not those behind its hull of competing phases."]}}